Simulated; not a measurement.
{"material": "NbCr₂ on Si(001)", "family": "metallic compounds on silicon and germanium", "design": {"semiconductor": "Si", "face": "(001)", "contact": "NbCr2"}, "name": "NbCr₂ on Si(001)", "semiconductor": "Si", "semiconductor_face": "(001)", "contact": "NbCr2", "contact_structure": "relaxed from COD 1524739", "contact_space_group": "Fd-3m", "spin": "none, so any magnetic order is left out", "terminating_element": null, "segregated_element": null, "method": "Periodic cells of alternating semiconductor and contact, each with two interfaces and its own orientation of the contact, which takes the strain. The learned potential PET-MAD chose each cell's endings and arrangement. Our DFT code then relaxed all but the semiconductor's middle in r²SCAN (PAW, 480 eV). A barrier joins r²SCAN's Fermi level to the bulk's HSE06 band edges through the electrostatic potential in that middle, with spin–orbit coupling in the valence edge. It and the interface energy are means of the cell's two interfaces. The interface energy is against the bulk semiconductor and the strained contact, whose strain energy is the learned potential's, at the chemical potentials given, which are in the middle of any range that is left free, and against the pure element for any added atoms. That with no reservoir has each cell at the potentials that favour it least, of those that the two crystals allow. A relaxation has settled once its forces are under 0.12 eV/Å and the next step promises under 0.03 eV, or once they are under 0.35 eV/Å and two steps have gained under 0.03 eV.", "check_against_measurements": {"summary": "This method failed its comparison with measurements on such contacts. Against published barriers of 12 compound contacts on Si and Ge, half of them sputtered nitrides and most with one reading, it was 0.30 eV off (root mean square). The difference between two contacts was 0.36 eV off, which is worse than the 0.26 eV of predicting none, and had the right sign in only 7 of 18 pairs that differ by 0.2 eV or more. Three of the nitrides, including the worst miss, had an amorphous layer at the interface, which the calculation lacks, but it fails without them too. SiGe and interface energies are unchecked. So these values are this method's, and aren't known to be a real contact's.", "properties": {}}, "notes": ["every interface is clean and at 0 K; the search lets the outer 3 to 4 Å of each crystal mix, which for a reactive metal can take up most or all of the contact, as that may be only 11 Å thick", "the search is short and can miss the lowest arrangement, and the barriers have no image lowering or band bending", "the k-mesh is shifted to leave out the zone's centre, so states at a band's very edge aren't sampled; a negative barrier means that the Fermi level lies in the band, and its size is rough", "VASP supplied the band edges' small steps from the k-mesh to the true extrema, and the spin–orbit shift"], "caution": "Some of these results are doubtful; see the notes after them.", "electron_barrier_eV": 0.52, "hole_barrier_eV": 0.6, "hse06_band_gap_eV": 1.12, "interface_energy_J_per_m2": 0.65, "interface_energy_with_no_reservoir_J_per_m2": 0.66, "values_are": "means over the cells", "cells_without_a_result": 0, "barrier_standard_error_eV": 0.14, "barrier_standard_error_is": "from the 0.14 eV by which such a contact's cells usually scatter", "chemical_potentials_against_the_elements_eV": {"Si": 0.0, "Nb": -0.04, "Cr": -0.02}, "cells": [{"contact_face": "(100)", "contact_strains_percent": [-0.5, -0.5], "area_angstrom2": 118.4, "formula": "Cr80Nb47Si124", "electron_barrier_eV": 0.52, "hole_barrier_eV": 0.6, "interface_energy_J_per_m2": 0.65, "rough_electron_barriers_at_the_semiconductors_upper_and_lower_faces_from_the_field_in_its_middle_eV": [0.46, 0.58], "depth_of_the_deepest_atom_whose_bonding_differs_from_the_bulks_angstrom": 5.3, "k_mesh": [4, 4, 1], "largest_force_eV_per_angstrom": 0.059, "relaxation_settled": true, "thickest_mixed_layer_angstrom": 2.6, "contact_atoms": 127, "contact_atoms_over_3.6_angstrom_from_the_semiconductors": 82, "structure_from_the_learned_potential": {"lattice_angstrom": [[7.693, 7.693, 0.0], [-7.693, 7.693, 0.0], [-5.853, 0.804, 34.126]], "species": ["Cr", "Cr", "Cr", "Cr", "Cr", "Cr", "Cr", "Cr", "Cr", "Cr", "Nb", "Nb", "Nb", "Nb", "Nb", "Cr", "Cr", "Cr", "Cr", "Cr", "Cr", "Cr", "Cr", "Cr", "Cr", "Nb", "Nb", "Nb", "Nb", "Nb", "Si", "Si", "Si", "Si", "Si", "Si", "Si", "Si", "Si", "Cr", "Si", "Si", "Si", "Si", "Nb", "Si", "Si", "Si", "Si", "Si", "Si", "Si", "Si", "Si", "Si", "Si", "Si", "Si", "Si", "Si", "Si", "Si", "Si", "Si", "Si", "Si", "Si", "Si", "Si", "Si", "Si", "Si", "Si", "Si", "Si", "Si", "Si", "Si", "Si", "Si", "Si", "Si", "Si", "Si", "Si", "Si", "Si", "Si", "Si", "Si", "Si", "Si", "Si", "Si", "Si", "Si", "Si", "Si", "Si", "Si", "Si", "Si", "Si", "Si", "Si", "Si", "Si", "Si", "Si", "Si", "Si", "Si", "Si", "Si", "Si", "Si", "Si", "Si", "Si", "Si", "Si", "Si", "Si", "Si", "Si", "Si", "Si", "Si", "Si", "Si", "Si", "Si", "Si", "Si", "Si", "Si", "Si", "Si", "Si", "Si", "Si", "Nb", "Si", "Si", "Si", "Si", "Si", "Si", "Si", "Si", "Si", "Si", "Si", "Si", "Si", "Si", "Nb", "Nb", "Nb", "Nb", "Nb", "Cr", "Cr", "Cr", "Cr", "Cr", "Cr", "Cr", "Cr", "Cr", "Si", "Nb", "Nb", "Nb", "Nb", "Nb", "Cr", "Cr", "Cr", "Cr", "Cr", "Cr", "Cr", "Cr", "Cr", "Cr", "Nb", "Nb", "Nb", "Nb", "Nb", "Cr", "Cr", "Cr", "Cr", "Cr", "Cr", "Cr", "Cr", "Cr", "Cr", "Nb", "Nb", "Nb", "Nb", "Nb", "Cr", "Cr", "Cr", "Cr", "Cr", "Cr", "Cr", "Cr", "Cr", "Cr", "Nb", "Nb", "Nb", "Nb", "Nb", "Cr", "Cr", "Cr", "Cr", "Cr", "Cr", "Cr", "Cr", "Cr", "Cr", "Nb", "Nb", "Nb", "Nb", "Nb", "Cr", "Cr", "Cr", "Cr", "Cr", "Cr", "Cr", "Cr", "Cr", "Cr", "Nb", "Nb", "Nb", "Nb", "Nb"], "cartesian_positions_angstrom": [[1.978, 10.883, -13.201], [4.28, 10.117, -13.159], [-0.317, 11.638, -13.25], [-4.226, 7.801, -13.253], [-2.676, 12.426, -13.265], [-6.536, 8.583, -13.244], [6.53, 9.385, -13.194], [-1.865, 7.016, -13.233], [2.738, 5.496, -13.234], [0.427, 6.257, -13.228], [0.066, 8.973, -12.36], [1.576, 13.563, -12.305], [-1.524, 4.344, -12.271], [4.652, 7.46, -12.358], [-4.597, 10.481, -12.367], [-0.391, 15.521, -11.555], [3.483, 11.648, -11.405], [-1.874, 10.886, -11.492], [2.733, 9.326, -11.482], [-1.099, 13.206, -11.66], [-3.486, 6.272, -11.535], [1.964, 7.0, -11.464], [-2.658, 8.524, -11.565], [1.233, 4.732, -11.436], [0.4, 2.416, -11.443], [0.846, 11.29, -10.489], [5.436, 9.83, -10.056], [3.918, 5.067, -10.616], [-5.406, 8.195, -10.596], [-0.676, 6.618, -10.566], [2.665, 13.24, -9.718], [-2.671, 4.856, -9.853], [-1.023, 9.25, -9.955], [1.19, 8.557, -9.787], [-0.39, 4.024, -9.867], [-3.476, 10.004, -9.912], [3.676, 7.727, -9.948], [0.395, 13.947, -9.886], [2.022, 3.131, -9.776], [5.89, 7.053, -9.806], [7.729, 8.749, -9.358], [3.017, 10.277, -9.274], [-1.41, 12.276, -9.466], [1.786, 5.836, -9.086], [-3.312, 7.438, -8.958], [-1.272, 5.827, -8.175], [1.962, 11.71, -7.696], [5.825, 8.076, -7.641], [-2.086, 9.579, -7.972], [-5.916, 7.535, -7.931], [1.833, 3.935, -7.553], [1.959, 7.745, -7.637], [-3.04, 13.599, -8.192], [-1.887, 11.689, -7.156], [0.04, 0.029, -6.229], [-0.054, 3.797, -6.166], [3.835, 11.541, -6.192], [-4.082, 7.661, -6.11], [-3.975, 11.558, -6.093], [3.884, 7.716, -6.213], [0.235, 7.696, -6.027], [0.152, 11.556, -6.093], [-1.952, 3.536, -7.606], [-1.909, 7.616, -6.788], [0.0, 1.923, -4.76], [0.0, 5.77, -4.76], [-3.846, 5.77, -4.76], [-3.846, 9.616, -4.76], [3.846, 5.77, -4.76], [3.846, 9.616, -4.76], [0.0, 9.616, -4.76], [0.0, 13.462, -4.76], [-5.77, 5.77, -3.4], [1.923, 1.923, -3.4], [-1.923, 1.923, -3.4], [-1.923, 5.77, -3.4], [-1.923, 9.616, -3.4], [5.77, 5.77, -3.4], [1.923, 5.77, -3.4], [1.923, 9.616, -3.4], [-5.77, 7.693, -2.04], [1.923, 3.846, -2.04], [-1.923, 3.846, -2.04], [-1.923, 7.693, -2.04], [-1.923, 11.539, -2.04], [5.77, 7.693, -2.04], [1.923, 7.693, -2.04], [1.923, 11.539, -2.04], [3.846, 11.539, -0.68], [-3.846, 7.693, -0.68], [0.0, 0.0, -0.68], [0.0, 3.846, -0.68], [0.0, 7.693, -0.68], [0.0, 11.539, -0.68], [3.846, 3.846, -0.68], [3.846, 7.693, -0.68], [-3.846, 5.77, 0.68], [-3.846, 9.616, 0.68], [0.0, 1.923, 0.68], [0.0, 5.77, 0.68], [0.0, 9.616, 0.68], [0.0, 13.462, 0.68], [3.846, 5.77, 0.68], [3.846, 9.616, 0.68], [-1.923, 1.923, 2.04], [-1.923, 5.77, 2.04], [1.923, 13.462, 2.04], [-5.77, 9.616, 2.04], [1.923, 5.77, 2.04], [1.923, 9.616, 2.04], [-1.923, 9.616, 2.04], [5.77, 5.77, 2.04], [-1.923, 3.846, 3.4], [-1.923, 7.693, 3.4], [-5.77, 7.693, 3.4], [1.923, 3.846, 3.4], [1.923, 7.693, 3.4], [1.923, 11.539, 3.4], [-1.923, 11.539, 3.4], [5.77, 7.693, 3.4], [0.0, 0.0, 4.76], [0.0, 3.846, 4.76], [-3.846, 3.846, 4.76], [-3.846, 7.693, 4.76], [3.846, 3.846, 4.76], [3.846, 7.693, 4.76], [0.0, 7.693, 4.76], [0.0, 11.539, 4.76], [-1.942, 13.812, 6.763], [-1.967, 6.008, 7.118], [-0.007, 1.894, 6.107], [0.143, 5.786, 6.156], [-4.061, 5.769, 6.127], [-3.871, 9.563, 6.266], [3.568, 5.785, 6.052], [4.228, 10.189, 6.566], [0.18, 9.703, 6.314], [0.2, 13.428, 6.036], [2.436, 8.602, 6.68], [5.762, 8.552, 6.984], [-5.848, 8.392, 6.935], [2.245, 10.872, 8.124], [-5.874, 9.995, 8.554], [-1.211, 8.1, 8.232], [-2.709, 3.836, 8.365], [0.479, 12.872, 8.33], [3.379, 6.66, 8.307], [0.719, 6.219, 8.613], [-4.65, 5.608, 8.729], [-0.77, 1.643, 8.98], [-3.155, 10.195, 8.595], [-2.309, 12.406, 8.788], [1.485, 8.617, 8.9], [6.236, 7.071, 8.981], [-3.913, 7.809, 8.902], [0.013, 3.998, 8.959], [-1.954, 5.984, 9.706], [-6.524, 7.548, 9.518], [-0.449, 10.461, 9.306], [4.218, 8.966, 9.395], [2.682, 4.41, 9.607], [3.741, 11.686, 10.409], [-0.738, 13.128, 10.488], [-1.662, 3.214, 10.518], [1.555, 12.426, 10.434], [-4.566, 9.419, 10.543], [2.263, 7.034, 10.445], [4.586, 6.27, 10.472], [0.713, 2.46, 10.673], [-2.287, 8.663, 10.409], [-0.009, 7.79, 10.692], [1.867, 9.755, 11.231], [-4.297, 6.678, 11.33], [0.354, 5.182, 11.358], [6.492, 8.195, 11.379], [-2.715, 11.3, 11.313], [-2.375, 4.752, 12.254], [4.54, 10.127, 12.168], [-0.035, 11.665, 12.161], [0.734, 13.991, 12.218], [3.804, 7.861, 12.178], [-1.618, 7.089, 12.288], [-6.195, 8.593, 12.251], [3.055, 5.544, 12.228], [2.278, 3.25, 12.242], [-0.827, 9.426, 12.193], [-3.504, 8.998, 13.072], [2.634, 12.056, 13.035], [1.116, 7.478, 13.076], [-0.449, 2.85, 13.099], [-1.962, 13.602, 13.07], [5.331, 8.602, 13.944], [-3.881, 11.685, 13.939], [-5.434, 7.073, 13.942], [0.724, 10.162, 13.924], [-0.811, 5.535, 13.971], [-0.061, 15.533, 13.966], [-1.587, 10.932, 13.95], [-3.142, 6.293, 13.955], [3.023, 9.386, 13.913], [1.492, 4.772, 13.949], [-1.201, 8.24, 14.83], [-2.757, 3.602, 14.821], [3.415, 6.695, 14.813], [-5.822, 9.769, 14.835], [0.339, 12.841, 14.82], [-0.828, 1.685, 15.695], [-2.359, 12.456, 15.689], [-3.899, 7.842, 15.687], [2.254, 10.923, 15.677], [0.724, 6.316, 15.684], [6.102, 7.065, 15.694], [-3.13, 10.149, 15.696], [-4.672, 5.53, 15.681], [1.491, 8.626, 15.675], [-0.056, 4.0, 15.693], [-6.59, 7.457, 16.564], [-0.434, 10.543, 16.562], [-1.979, 5.92, 16.559], [4.174, 8.998, 16.553], [2.645, 4.384, 16.56], [2.263, 7.078, 17.423], [0.717, 2.458, 17.432], [-0.813, 13.222, 17.445], [-2.359, 8.615, 17.434], [3.791, 11.689, 17.441], [4.571, 6.298, 17.432], [-4.668, 9.383, 17.442], [1.49, 12.465, 17.44], [-0.049, 7.848, 17.419], [-1.597, 3.226, 17.433], [-4.285, 6.689, 18.303], [1.865, 9.78, 18.296], [0.335, 5.154, 18.284], [6.487, 8.221, 18.296], [-2.74, 11.303, 18.31], [3.793, 7.828, 19.17], [2.262, 3.232, 19.18], [0.714, 13.99, 19.198], [-0.823, 9.392, 19.168], [-2.362, 4.761, 19.175], [3.038, 5.542, 19.175], [-6.197, 8.617, 19.173], [-0.053, 11.7, 19.196], [-1.588, 7.09, 19.156], [4.555, 10.146, 19.174], [-1.974, 13.595, 20.063], [-3.503, 8.996, 20.053], [2.628, 12.081, 20.079], [1.103, 7.471, 20.014], [-0.429, 2.837, 20.032]]}, "structure_relaxed_in_r2scan": {"lattice_angstrom": [[7.693, 7.693, 0.0], [-7.693, 7.693, 0.0], [-5.823, 0.827, 34.123]], "species": ["Cr", "Cr", "Cr", "Cr", "Cr", "Cr", "Cr", "Cr", "Cr", "Cr", "Nb", "Nb", "Nb", "Nb", "Nb", "Cr", "Cr", "Cr", "Cr", "Cr", "Cr", "Cr", "Cr", "Cr", "Cr", "Nb", "Nb", "Nb", "Nb", "Nb", "Si", "Si", "Si", "Si", "Si", "Si", "Si", "Si", "Si", "Cr", "Si", "Si", "Si", "Si", "Nb", "Si", "Si", "Si", "Si", "Si", "Si", "Si", "Si", "Si", "Si", "Si", "Si", "Si", "Si", "Si", "Si", "Si", "Si", "Si", "Si", "Si", "Si", "Si", "Si", "Si", "Si", "Si", "Si", "Si", "Si", "Si", "Si", "Si", "Si", "Si", "Si", "Si", "Si", "Si", "Si", "Si", "Si", "Si", "Si", "Si", "Si", "Si", "Si", "Si", "Si", "Si", "Si", "Si", "Si", "Si", "Si", "Si", "Si", "Si", "Si", "Si", "Si", "Si", "Si", "Si", "Si", "Si", "Si", "Si", "Si", "Si", "Si", "Si", "Si", "Si", "Si", "Si", "Si", "Si", "Si", "Si", "Si", "Si", "Si", "Si", "Si", "Si", "Si", "Si", "Si", "Si", "Si", "Si", "Si", "Si", "Si", "Nb", "Si", "Si", "Si", "Si", "Si", "Si", "Si", "Si", "Si", "Si", "Si", "Si", "Si", "Si", "Nb", "Nb", "Nb", "Nb", "Nb", "Cr", "Cr", "Cr", "Cr", "Cr", "Cr", "Cr", "Cr", "Cr", "Si", "Nb", "Nb", "Nb", "Nb", "Nb", "Cr", "Cr", "Cr", "Cr", "Cr", "Cr", "Cr", "Cr", "Cr", "Cr", "Nb", "Nb", "Nb", "Nb", "Nb", "Cr", "Cr", "Cr", "Cr", "Cr", "Cr", "Cr", "Cr", "Cr", "Cr", "Nb", "Nb", "Nb", "Nb", "Nb", "Cr", "Cr", "Cr", "Cr", "Cr", "Cr", "Cr", "Cr", "Cr", "Cr", "Nb", "Nb", "Nb", "Nb", "Nb", "Cr", "Cr", "Cr", "Cr", "Cr", "Cr", "Cr", "Cr", "Cr", "Cr", "Nb", "Nb", "Nb", "Nb", "Nb", "Cr", "Cr", "Cr", "Cr", "Cr", "Cr", "Cr", "Cr", "Cr", "Cr", "Nb", "Nb", "Nb", "Nb", "Nb"], "cartesian_positions_angstrom": [[1.933, 10.847, -13.182], [4.24, 10.066, -13.168], [-0.34, 11.593, -13.255], [-4.257, 7.756, -13.26], [-2.694, 12.399, -13.294], [-6.548, 8.535, -13.274], [6.498, 9.342, -13.27], [-1.9, 6.966, -13.242], [2.702, 5.458, -13.254], [0.382, 6.222, -13.258], [0.006, 8.938, -12.394], [1.538, 13.529, -12.255], [-1.577, 4.252, -12.288], [4.631, 7.448, -12.396], [-4.616, 10.448, -12.427], [-0.444, 15.482, -11.623], [3.421, 11.565, -11.373], [-1.884, 10.864, -11.492], [2.724, 9.347, -11.455], [-1.149, 13.16, -11.707], [-3.525, 6.26, -11.542], [1.93, 6.891, -11.513], [-2.741, 8.483, -11.605], [1.208, 4.677, -11.472], [0.394, 2.359, -11.524], [0.824, 11.221, -10.434], [5.361, 9.844, -9.932], [3.886, 4.997, -10.657], [-5.463, 8.208, -10.609], [-0.677, 6.534, -10.591], [2.629, 13.226, -9.672], [-2.702, 4.831, -9.852], [-1.111, 9.154, -9.971], [1.09, 8.462, -9.918], [-0.421, 3.963, -9.892], [-3.524, 9.984, -9.919], [3.673, 7.661, -10.018], [0.35, 13.944, -9.863], [1.987, 3.11, -9.79], [5.862, 7.027, -9.797], [7.654, 8.724, -9.428], [2.842, 9.901, -8.998], [-1.437, 12.307, -9.452], [1.81, 5.912, -9.076], [-3.246, 7.439, -8.988], [-1.303, 5.829, -8.175], [1.931, 11.692, -7.703], [5.8, 8.061, -7.636], [-2.096, 9.571, -7.957], [-5.909, 7.551, -7.983], [1.799, 4.004, -7.577], [2.058, 7.843, -7.622], [-3.156, 13.602, -8.239], [-1.907, 11.698, -7.187], [0.037, 0.012, -6.248], [-0.065, 3.794, -6.143], [3.826, 11.558, -6.185], [-4.089, 7.656, -6.102], [-3.986, 11.558, -6.105], [3.922, 7.716, -6.155], [0.26, 7.71, -6.045], [0.126, 11.559, -6.095], [-1.956, 3.559, -7.561], [-1.908, 7.618, -6.762], [0.0, 1.923, -4.76], [0.0, 5.77, -4.76], [-3.846, 5.77, -4.76], [-3.846, 9.616, -4.76], [3.846, 5.77, -4.76], [3.846, 9.616, -4.76], [0.0, 9.616, -4.76], [0.0, 13.462, -4.76], [-5.77, 5.77, -3.4], [1.923, 1.923, -3.4], [-1.923, 1.923, -3.4], [-1.923, 5.77, -3.4], [-1.923, 9.616, -3.4], [5.77, 5.77, -3.4], [1.923, 5.77, -3.4], [1.923, 9.616, -3.4], [-5.77, 7.693, -2.04], [1.923, 3.846, -2.04], [-1.923, 3.846, -2.04], [-1.923, 7.693, -2.04], [-1.923, 11.539, -2.04], [5.77, 7.693, -2.04], [1.923, 7.693, -2.04], [1.923, 11.539, -2.04], [3.846, 11.539, -0.68], [-3.846, 7.693, -0.68], [0.0, 0.0, -0.68], [0.0, 3.846, -0.68], [0.0, 7.693, -0.68], [0.0, 11.539, -0.68], [3.846, 3.846, -0.68], [3.846, 7.693, -0.68], [-3.846, 5.77, 0.68], [-3.846, 9.616, 0.68], [0.0, 1.923, 0.68], [0.0, 5.77, 0.68], [0.0, 9.616, 0.68], [0.0, 13.462, 0.68], [3.846, 5.77, 0.68], [3.846, 9.616, 0.68], [-1.923, 1.923, 2.04], [-1.923, 5.77, 2.04], [1.923, 13.462, 2.04], [-5.77, 9.616, 2.04], [1.923, 5.77, 2.04], [1.923, 9.616, 2.04], [-1.923, 9.616, 2.04], [5.77, 5.77, 2.04], [-1.923, 3.846, 3.4], [-1.923, 7.693, 3.4], [-5.77, 7.693, 3.4], [1.923, 3.846, 3.4], [1.923, 7.693, 3.4], [1.923, 11.539, 3.4], [-1.923, 11.539, 3.4], [5.77, 7.693, 3.4], [0.0, 0.0, 4.76], [0.0, 3.846, 4.76], [-3.846, 3.846, 4.76], [-3.846, 7.693, 4.76], [3.846, 3.846, 4.76], [3.846, 7.693, 4.76], [0.0, 7.693, 4.76], [0.0, 11.539, 4.76], [-2.06, 13.829, 6.757], [-1.955, 5.938, 7.096], [0.06, 1.908, 6.12], [0.174, 5.797, 6.146], [-4.053, 5.777, 6.122], [-3.89, 9.568, 6.258], [3.404, 5.774, 6.039], [4.316, 10.221, 6.564], [0.259, 9.689, 6.306], [0.105, 13.434, 6.044], [2.578, 8.591, 6.724], [5.814, 8.539, 6.973], [-5.824, 8.262, 6.919], [2.252, 10.847, 8.049], [-5.906, 9.954, 8.471], [-1.129, 8.039, 8.242], [-2.668, 3.824, 8.366], [0.455, 12.813, 8.303], [3.396, 6.672, 8.259], [0.68, 6.198, 8.603], [-4.639, 5.57, 8.689], [-0.76, 1.6, 8.975], [-3.122, 10.164, 8.558], [-2.309, 12.384, 8.756], [1.485, 8.622, 8.884], [6.217, 7.048, 8.991], [-3.892, 7.751, 8.934], [0.023, 3.981, 8.959], [-1.919, 5.957, 9.723], [-6.531, 7.527, 9.489], [-0.463, 10.43, 9.242], [4.24, 8.953, 9.352], [2.712, 4.363, 9.563], [3.727, 11.653, 10.396], [-0.716, 13.102, 10.482], [-1.648, 3.192, 10.505], [1.569, 12.381, 10.417], [-4.553, 9.416, 10.513], [2.255, 6.998, 10.379], [4.537, 6.236, 10.464], [0.771, 2.417, 10.659], [-2.261, 8.65, 10.422], [0.005, 7.776, 10.664], [1.892, 9.761, 11.214], [-4.302, 6.644, 11.336], [0.392, 5.155, 11.35], [6.466, 8.186, 11.367], [-2.677, 11.267, 11.267], [-2.352, 4.723, 12.224], [4.548, 10.124, 12.157], [-0.016, 11.664, 12.146], [0.728, 13.98, 12.196], [3.799, 7.842, 12.173], [-1.606, 7.05, 12.262], [-6.192, 8.56, 12.243], [3.077, 5.528, 12.175], [2.293, 3.224, 12.218], [-0.801, 9.426, 12.193], [-3.495, 8.973, 13.028], [2.64, 12.041, 13.027], [1.131, 7.465, 13.051], [-0.445, 2.828, 13.064], [-1.959, 13.575, 13.044], [5.332, 8.591, 13.936], [-3.86, 11.657, 13.924], [-5.436, 7.056, 13.926], [0.736, 10.151, 13.91], [-0.804, 5.513, 13.94], [-0.068, 15.523, 13.953], [-1.586, 10.904, 13.927], [-3.127, 6.276, 13.935], [3.035, 9.371, 13.895], [1.515, 4.757, 13.932], [-1.194, 8.219, 14.794], [-2.751, 3.588, 14.804], [3.435, 6.676, 14.791], [-5.817, 9.756, 14.809], [0.334, 12.824, 14.797], [-0.826, 1.671, 15.682], [-2.351, 12.442, 15.675], [-3.892, 7.828, 15.664], [2.256, 10.906, 15.654], [0.739, 6.293, 15.654], [6.108, 7.052, 15.68], [-3.126, 10.129, 15.673], [-4.667, 5.523, 15.66], [1.502, 8.604, 15.648], [-0.046, 3.978, 15.676], [-6.588, 7.44, 16.548], [-0.433, 10.524, 16.535], [-1.971, 5.906, 16.532], [4.174, 8.979, 16.543], [2.661, 4.371, 16.544], [2.274, 7.058, 17.393], [0.721, 2.442, 17.414], [-0.817, 13.209, 17.428], [-2.358, 8.6, 17.404], [3.788, 11.681, 17.409], [4.575, 6.285, 17.424], [-4.667, 9.371, 17.421], [1.49, 12.452, 17.411], [-0.039, 7.823, 17.377], [-1.594, 3.214, 17.416], [-4.282, 6.684, 18.281], [1.864, 9.758, 18.263], [0.352, 5.14, 18.264], [6.486, 8.198, 18.294], [-2.741, 11.286, 18.293], [3.793, 7.804, 19.163], [2.264, 3.226, 19.168], [0.702, 13.961, 19.18], [-0.82, 9.378, 19.121], [-2.349, 4.763, 19.152], [3.05, 5.528, 19.175], [-6.206, 8.595, 19.151], [-0.06, 11.669, 19.163], [-1.577, 7.082, 19.124], [4.544, 10.141, 19.145], [-1.984, 13.564, 20.078], [-3.503, 8.996, 20.037], [2.622, 12.075, 20.034], [1.116, 7.443, 19.994], [-0.433, 2.819, 20.003]]}}], "notes_on_the_results": {"notes": ["in its cell the two crystals have mixed, so the interface isn't abrupt: the barrier there is that of the mixed layer found, and not of the contact's own crystal and face, and the interface energy includes the heat of that reaction, as far as this thin cell and short search let it go"]}, "run_times": ["structure search with the learned potential PET-MAD (251 atoms): 990 s on 16 vCPUs (Intel Xeon).", "r²SCAN relaxation in our DFT code (251 atoms): 242 s on 60 vCPUs (AMD EPYC).", "r²SCAN single point in our DFT code (251 atoms): 1,166 s on 60 vCPUs (AMD EPYC)."]}